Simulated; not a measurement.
{"formula": "Mn2Rh3Pt3", "space_group": "Pmmm", "property": "relaxed structure and formation energy", "method": {"name": "r²SCAN", "program": "dft", "known_error": "On magnetic metals in our tests, it missed measured formation enthalpies by 0.08 eV per atom and volumes by 2% on average. Its competing phases and elements may have used any of our builds. Put on one zero, their energies agreed within 0.13 meV per atom in nine of ten, but about one magnetic run in fifty ended in another state."}, "notes": ["A learned potential took the relaxation's first steps, and DFT finished it. No distortion of lower symmetry was looked for, except any that an order of spins or orbitals brings, so the crystal may be unstable against one.", "The values with spin–orbit coupling rest on a further run, with no atom moved and the spins started along c. All the others leave it out.", "The hull is built from a list of measured and predicted phases of these elements, in the same method. Most of those were relaxed by a learned potential and then loosely by DFT, which in a few left the potential's cell as it was.", "In our tests the cohesive energies of 22 transition metals missed by 0.4 eV per atom on average, and a compound carries its elements' errors in proportion.", "The states at the Fermi level are averaged over about 0.1 eV.", "A label such as Rh1 counts that element's sites, in the structure's order.", "The formation energy is relative to antiferromagnetic δ-Mn (lower in r²SCAN than its usual form), fcc Rh and fcc Pt.", "Our list of phases has no other structure of this formula, so none was compared.", "r²SCAN can give a metal moments that are too large, or that the real one lacks, and can choose the wrong order."], "values": {"formation_energy_eV_per_atom": -0.395, "energy_above_hull_meV_per_atom": 21, "cohesive_energy_eV_per_atom": 5.37, "band_gap_eV": 0.0, "states_at_fermi_level_per_eV_per_atom": 0.72, "unenhanced_sommerfeld_coefficient_mJ_per_K2_per_mol_of_atoms": 1.69, "density_g_per_cm3": 14.53, "volume_Å3_per_atom": 14.34, "magnetic_order": "antiferromagnetic", "kind_of_order_is_decided_in_this_method": true, "net_moment_μB_per_formula_unit": 0.0, "formation_energy_with_spin_orbit_eV_per_atom": -0.39, "band_gap_with_spin_orbit_eV": 0.0, "states_at_fermi_level_with_spin_orbit_per_eV_per_atom": 0.7, "dimensions_of_bonding": 3, "is_polar": false, "nearest_neighbours_Å": {"Rh–Pt": 2.7, "Mn–Rh": 2.71}, "neighbours": {"Mn": "6 Rh (2 at 2.71, 2 at 2.72 and 2 at 2.73 Å) and 6 Pt (4 at 2.73 and 2 at 2.74 Å) [cuboctahedron]", "Rh1": "4 Mn at 2.71 Å, 4 Pt at 2.71 Å and 4 Rh at 2.73 Å [cuboctahedron]", "Rh2": "4 Mn at 2.73 Å and 8 Pt (4 at 2.73 and 4 at 2.75 Å) [cuboctahedron]", "Rh3": "4 Pt at 2.70 Å, 4 Mn at 2.72 Å and 4 Rh at 2.73 Å [cuboctahedron]", "Pt1": "4 Rh at 2.73 Å, 4 Pt at 2.74 Å and 4 Mn at 2.74 Å [cuboctahedron]", "Pt2": "6 Rh (2 at 2.70, 2 at 2.71 and 2 at 2.75 Å), 4 Mn at 2.73 Å and 2 Pt at 2.74 Å [cuboctahedron]"}, "shortest_distances_of_other_pairs_Å": {"Mn–Mn": 3.81}, "lowest_mixture_of_other_formulas": [{"formula": "Mn3Pt5", "space_group": "Cmmm", "share_of_atoms": 0.5, "formation_energy_eV_per_atom": -0.642, "structure_is_by_analogy": true}, {"formula": "Rh", "share_of_atoms": 0.375}, {"formula": "MnPt", "space_group": "P4/mmm", "share_of_atoms": 0.125, "formation_energy_eV_per_atom": -0.76, "structure_is_from": "the Materials Project"}], "energy_above_that_mixture_meV_per_atom": 21}, "structure": {"cell": {"a": 3.851, "b": 3.881, "c": 7.679}, "sites": [["Mn", "2q", 0, 0, 0.2479], ["Rh", "1b", 0.5, 0, 0], ["Rh", "1d", 0.5, 0, 0.5], ["Rh", "1e", 0, 0.5, 0], ["Pt", "1g", 0, 0.5, 0.5], ["Pt", "2t", 0.5, 0.5, 0.2467]], "relaxed_in": "r²SCAN", "before_relaxation": {"source": "a calculated one from the Alexandria database", "space_group": "Pmmm", "cell": {"a": 3.868, "b": 3.889, "c": 7.705}, "sites": [["Mn", "2q", 0, 0, 0.2471], ["Rh", "1b", 0.5, 0, 0], ["Rh", "1d", 0.5, 0, 0.5], ["Rh", "1e", 0, 0.5, 0], ["Pt", "1g", 0, 0.5, 0.5], ["Pt", "2t", 0.5, 0.5, 0.2476]]}}, "run_times": {"relaxation_and_ground_state": ["The learned potential PET-OMat, first guess at the structure, which DFT may not use (8 atoms): 10 s on 4 vCPUs (AMD EPYC).", "r²SCAN single point, 6 runs (8 atoms, spin-polarised): from 11 s (72 k-points) to 30 s (392 k-points, light settings) on 4 vCPUs (AMD EPYC), summing to 1.9 min.", "r²SCAN single point, 16 runs (spin-polarised): from 10 s (16 atoms, 192 k-points, light settings) to 22 s (16 atoms, 400 k-points) on 16 vCPUs (AMD EPYC), summing to 3.6 min.", "r²SCAN relaxation, 3 runs (spin-polarised): from 14 s (8 atoms, 320 k-points, 5 steps) to 38 s (16 atoms, 400 k-points, 4 steps) on 16 vCPUs (AMD EPYC), summing to 66 s.", "r²SCAN single point with band energies (16 atoms, 400 k-points, bands at 166 k-points, spin-polarised): 51 s on 16 vCPUs (AMD EPYC).", "r²SCAN single point with density of states (16 atoms, 108 k-points, 864-point k-mesh for the density of states, spin-polarised): 34 s on 16 vCPUs (AMD EPYC).", "r²SCAN+SOC single point with density of states (16 atoms, 108 k-points, 864-point k-mesh for the density of states): 97 s on 16 vCPUs (AMD EPYC).", "Together these used 2.2 vCPU-hours."]}}